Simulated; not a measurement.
{"formula": "BaSrZnP2", "space_group": "Cmc2_1", "property": "band gap's change with temperature", "method": {"name": "the non-adiabatic theory of Allen, Heine and Cardona, with r²SCAN's electrons and harmonic phonons from displaced atoms in a supercell, and a learned potential's thermal expansion", "program": "VASP 6.6.1, with our DFT code for the Born charges, the electronic permittivity and the expansion's effect on the gap; UPET 0.3.1 for the learned potentials; phonopy 4.13.0 to test the phonons; and our own scripts for the force constants, the longest polar waves, Fröhlich's estimate and the expansion", "known_error": "In our tests on tetrahedral group IV, III–V and II–VI semiconductors, 12 slopes near 300 K were typically 12% off measurement, mostly too gentle, and 15 zero-point shifts 40% off (most against the values in Miglio et al., arXiv:2011.12765), mostly too large in size, but other crystals may err far more: in LiH the method missed nearly all of the gap's measured fall from 0 to 300 K."}, "notes": ["Each shift, and each change of the cell, is from the static crystal, whose atoms are at rest. A band edge's shift is positive upward in energy. The edges' wave vectors are the ground state's, and a real or warm crystal may order its valleys otherwise. Excitons, spin–orbit coupling and the phonons' anharmonicity are left out.", "The thermal expansion is by the quasi-harmonic approximation to first order, in the learned potential PET-OMAD, on a structure that the potential relaxed and DFT didn't. Its strains are put on the cell that is given, and DFT gives their effect on the gap.", "Such potentials' expansions are typically 10 to 20% off measurement, and sometimes far more, and they often err on which axis expands more.", "The phonons were calculated in one supercell, of 80 atoms and with one wave vector for its electrons, and interpolated to a mesh of 18×18×10, with a correction for longer polar waves.", "The interpolation has the atoms' dipoles but not their quadrupoles, which overstates the piezoelectric coupling to sound, and can steepen the gap's fall by a few hundredths of a meV/K.", "The vibrations are calculated without rVV10, in the cell that was relaxed with it.", "Fröhlich's binding, αħω, is what the field of the polar phonons alone would give a carrier at its band edge, and is only for comparison. Its mass is the square of the mean of √m over directions and over the edge's bands, a polar phonon's energy from the edge.", "A band edge's k is in the reciprocal vectors of the cell that is given.", "The gap at 300 K is the ground state's gap plus the shift, so it has that gap's error."], "caution": "Some of these results are doubtful; see the notes after them.", "values": {"slope_at_300_K_meV_per_K": -0.15, "zero_point_shift_meV": -61, "shift_at_300_K_meV": -89, "change_from_0_to_300_K_meV": -28, "band_gap_at_300_K_in_r²SCAN+rVV10_eV": 0.81, "by_vibrations_at_a_fixed_lattice": {"slope_at_300_K_meV_per_K": -0.17, "zero_point_shift_meV": -64, "shift_at_300_K_meV": -96}, "by_thermal_expansion": {"slope_at_300_K_meV_per_K": 0.02, "zero_point_shift_meV": 4, "shift_at_300_K_meV": 8}, "valence_edge_at_a_fixed_lattice": {"at": "Γ", "slope_at_300_K_meV_per_K": 0.07, "zero_point_shift_meV": 31, "shift_at_300_K_meV": 45}, "conduction_edge_at_a_fixed_lattice": {"at": "the zone-boundary point k = (0, 1, 0)", "slope_at_300_K_meV_per_K": -0.09, "zero_point_shift_meV": -33, "shift_at_300_K_meV": -52}, "frohlich_coupling": {"hole": 0.85, "electron": 0.8}, "frohlich_binding_meV": {"hole": 26, "electron": 25}, "frohlich_mass_m_e": {"hole": 0.48, "electron": 0.43}, "mean_electronic_permittivity": 8.7, "mean_static_permittivity": 17.2, "mean_polar_phonon_meV": 31, "mean_phonon_meV": 20, "rms_displacement_along_one_axis_pm": {"P": {"0 K": 5.2, "300 K": 9.3}, "Zn": {"0 K": 5.0, "300 K": 11.4}, "Sr": {"0 K": 4.2, "300 K": 9.4}, "Ba": {"0 K": 4.1, "300 K": 10.7}}, "volume_change_in_a_learned_potential_percent": {"0 K": 0.44, "300 K": 1.05}, "axes_change_at_300_K_in_a_learned_potential_percent": {"a": 0.43, "b": 0.42, "c": 0.19}}, "structure": {"cell": {"a": 4.283, "b": 16.691, "c": 7.419}, "sites": [["Ba", "4a", 0, 0.2057, 0], ["Sr", "4a", 0, 0.0317, 0.3166], ["Zn", "4a", 0, 0.4109, 0.167], ["P", "4a", 0, 0.1582, 0.594], ["P", "4a", 0, 0.4436, 0.5218]], "relaxed_in": "r²SCAN+rVV10", "starting_structure": "a calculated one, made by putting other elements into a structure from the Materials Project or the Crystallography Open Database and relaxing it with the learned potential PET-OMat"}, "ground_state": {"method": "r²SCAN+rVV10", "program": "our DFT code", "energy_above_hull_meV_per_atom": 0, "band_gap_eV": 0.9, "magnetic_order": "none"}, "notes_on_the_results": {"notes": ["A second learned potential, PET-MAD, gives its own expansion, likewise of a structure that it relaxed, which moves the gap by +5 meV at 0 K and +14 meV at 300 K, with a slope of +0.037 meV/K.", "Halving that mesh moves the shifts at 0 and 300 K by 15 and 15 meV, and the slope by 0.00 meV/K.", "The conduction edge's shift was taken 0.04 Å⁻¹ from it, at the nearest point that the sums' meshes hold, which makes it less sure.", "In VASP's runs for the vibrations, the gap between the wave vectors of the ground state's edges is 0.93 eV before any shift.", "The remaining notes are on the crystal's structure and ground state.", "At its size, the gap in r²SCAN+rVV10 is typically 20 to 40% too narrow, by our tests, and can be under half the real one."]}, "run_times": {"this_property": ["Our DFT code, r²SCAN single point (10 atoms, 120 k-points): 18 s on 4 vCPUs (AMD EPYC).", "Our DFT code, r²SCAN DFPT permittivity and Born charges with their ground state (10 atoms, 120 k-points, further k-points of its own for the field's response): 8.5 min on 4 vCPUs (AMD EPYC 7R13).", "The learned potential PET-OMAD, relaxation, and quasi-harmonic phonons in supercells (10-atom unit cell): 75 s on 4 vCPUs (AMD EPYC).", "Our DFT code, r²SCAN+rVV10 single point, 7 runs (10 atoms, 160 k-points): 18 to 21 s each on 4 vCPUs, summing to 2.3 min.", "Our DFT code, r²SCAN+rVV10 single point with band energies, 8 runs (10 atoms, 120 k-points): from 17 s (bands at 7 k-points) to 21 s (bands at 26 k-points) on 4 vCPUs, summing to 2.6 min.", "The learned potential PET-MAD, relaxation, and quasi-harmonic phonons in supercells (10-atom unit cell): 85 s on 4 vCPUs (AMD EPYC)."]}}